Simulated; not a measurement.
{"material": "amorphous SiO₂/largely crystalline HfO₂ with an oxide layer of 75% Ba and 25% Sr", "family": "dipole layers between amorphous silica and largely crystalline hafnia", "design": {"dopant": "Sr", "codopant": "Ba", "share": 75}, "added_cations_1e14_per_cm2": {"Ba": 5.44, "Sr": 1.81}, "method": "Learned potentials made this structure. NEP89 quenched the two films, and PET-MAD relaxed them, and then, with every mass set to 25 u, melted the middle of the stack at 5000 K, held it at 3200 K for 4.5 ps, cooled it to 1400 K in 9 ps and then to 100 K, and relaxed it. r²SCAN at 500 eV (PAW, Γ point, dipole correction) then relaxed it for up to 12 steps, towards 0.12 eV/Å. Atoms tagged 0 stayed where the potentials put them, and those tagged 2 moved as one body. The undoped stacks' and crystalline oxides' values were calculated beforehand in the DFT code, with the same PAW files. A threshold shift is the vacuum step of a blank, which is the same stack with a layer of HfO₂, less this stack's.", "check_against_measurements": "This method missed its check: for six elements, differences between mean shifts were 0.32 V off, where 0.25 was allowed and predicting no change gives 0.44. That supports a large change's direction, and not its size. The other quantities are unchecked. No measured shift was compared for Ba. Measured with Sr alone, in other stacks: the most negative of five caps of unknown dose (Kirsch et al., Applied Physics Letters, 2008), whose shifts were 0.25 to 0.6 V in size (Sivasubramani et al., VLSI Symposium 2007).", "limits": "There is no silicon channel, gate metal or fixed charge, and the layer was put at the interface by hand. The potentials have no explicit long-range electrostatics. PET-MAD's energies favour large dipoles more than r²SCAN's do, so it probably exaggerates differences between layers. The slab's free faces can set its gap. The melt's height is fixed by an assumed volume for each oxide, which the added thickness mostly repeats.", "note": "This is one small glass. Its step scatters from glass to glass by 0.6 to 1.2 V, depending on the layer, so only the mean of many is a prediction. A state's shares are as the DFT code divides it among the atoms, and another division would give other shares.", "zero_of_the_shifts": "The blank only adds HfO₂ to HfO₂, which should shift nothing, yet its vacuum step lies 0.26 ± 0.05 V from that of the stack with no layer, for an unknown cause. So the zero of these shifts is unsure by about that much, and those from the blank were mostly more negative than the measured ones.", "threshold_shift_of_all_cells_V": {"mean": -1.369, "standard_error": 0.078, "cells": 128, "mean_from_the_stack_with_no_layer": -1.104}, "r2SCAN": {"vacuum_step_hafnia_less_silica_eV": 0.958, "slab_gap_eV": 3.258, "highest_filled_state_shares": {"O": 0.95, "Si": 0.0, "Hf": 0.05, "Ba": 0.0, "Sr": 0.0}, "lowest_empty_state_shares": {"O": 0.67, "Si": 0.28, "Hf": 0.0, "Ba": 0.04, "Sr": 0.0}, "threshold_shift_V": -2.551, "largest_force_left_eV_per_angstrom": 0.106, "dopants": {"Ba": {"effective_coordination_number": 5.83, "oxygen_bond_angstrom": 2.698, "share_of_its_oxygens_on_Si": 0.48, "share_of_its_oxygens_on_Hf": 0.55}, "Sr": {"effective_coordination_number": 4.33, "oxygen_bond_angstrom": 2.466, "share_of_its_oxygens_on_Si": 0.75, "share_of_its_oxygens_on_Hf": 0.38}}, "Si_O_Si_bridges": 41, "oxygens_on_one_Si": 14, "O_O_bonds": 0}, "structure_from_the_learned_potentials": {"cell_angstrom": [10.5, 10.5, 29.0], "elements": "O O O Si O O Si O O Si Si Si O O Si Si O Si O Si O Si Si Si O O Si O Si O O O Si Si O O Si O O Si O O Si O O O O O O O O O O Si O Si Si O O Si O O O O O O O O Si O O O O O O O Hf Hf Hf Hf Hf Hf O Hf O Hf O O O O Hf O Hf O O O Hf O O Hf O O O O O O Hf Hf O O O O Hf Hf O O O O O O O O O O Hf O O O O O Hf Hf Hf Hf O Hf O Hf O O O O O Hf O Ba Sr Ba Ba O Ba Ba O O O O Sr O Ba O", "tags": "1001000010000011101111011111001000101000010000101111001100011000011101012112222121111112122211222211221111112121212121112122212122112222121212211111111111111111", "positions_angstrom": [[9.245, 10.155, 13.346], [1.394, 6.51, 7.276], [8.62, 4.161, 5.019], [9.62, 5.934, 10.331], [8.257, 10.079, 8.558], [5.277, 7.773, 5.49], [3.845, 8.242, 6.058], [9.301, 0.424, 6.457], [5.098, 7.858, 10.311], [4.896, 7.31, 8.769], [1.675, 0.043, 8.644], [8.517, 4.153, 8.147], [9.757, 8.275, 7.19], [2.667, 0.768, 7.607], [7.411, 0.546, 9.672], [3.902, 2.277, 11.621], [5.26, 2.366, 12.43], [6.628, 7.547, 6.344], [4.109, 5.967, 9.406], [1.87, 0.073, 11.765], [4.141, 2.341, 9.876], [9.142, 9.14, 14.672], [4.367, 3.67, 6.061], [10.313, 10.192, 17.205], [0.525, 0.982, 12.004], [3.066, 6.953, 11.812], [8.22, 6.868, 13.099], [8.808, 6.62, 11.548], [2.022, 5.938, 5.894], [6.277, 7.185, 7.911], [8.55, 0.834, 10.872], [3.202, 4.806, 5.927], [3.911, 0.792, 6.597], [8.727, 9.536, 7.108], [6.697, 2.134, 9.223], [3.847, 7.892, 7.662], [9.39, 0.891, 12.302], [3.892, 2.138, 5.639], [4.679, 3.568, 7.651], [0.535, 7.675, 7.997], [0.061, 2.708, 6.188], [8.267, 5.366, 13.816], [7.195, 4.681, 5.689], [7.486, 8.92, 6.277], [1.434, 8.998, 8.24], [0.747, 5.16, 5.177], [8.91, 2.213, 13.068], [3.81, 9.864, 5.816], [10.408, 6.996, 9.346], [6.172, 10.293, 10.217], [8.996, 9.786, 18.098], [2.738, 3.373, 11.764], [7.202, 4.192, 7.227], [10.064, 4.243, 5.838], [5.294, 5.421, 11.787], [4.421, 6.47, 11.048], [5.148, 2.332, 8.579], [7.341, 6.294, 5.628], [0.371, 0.977, 8.443], [2.667, 7.9, 13.144], [2.086, 10.489, 10.159], [2.702, 7.331, 5.304], [9.688, 4.899, 7.29], [8.979, 2.593, 8.263], [5.714, 4.137, 5.211], [9.325, 7.663, 14.026], [3.991, 8.501, 13.797], [8.426, 5.045, 9.492], [9.943, 1.676, 7.312], [0.422, 2.312, 18.851], [5.21, 1.019, 7.593], [1.763, 9.136, 12.475], [10.054, 0.938, 23.981], [3.07, 7.479, 19.987], [2.725, 2.16, 16.755], [1.305, 3.331, 21.965], [3.058, 4.749, 22.447], [1.305, 2.086, 23.553], [8.311, 7.331, 23.556], [10.008, 5.843, 18.795], [6.557, 4.75, 22.446], [6.562, 5.594, 18.456], [3.161, 4.697, 20.303], [8.481, 8.764, 19.758], [1.251, 4.765, 17.946], [0.898, 2.968, 16.921], [10.345, 9.268, 15.823], [8.316, 8.58, 21.974], [7.939, 7.06, 18.876], [1.307, 5.859, 22.166], [10.058, 9.995, 22.459], [1.309, 8.58, 21.973], [1.481, 1.095, 19.877], [10.102, 7.5, 20.05], [10.061, 8.627, 23.936], [3.056, 8.629, 23.929], [8.306, 2.084, 23.551], [3.055, 3.381, 23.922], [5.172, 7.102, 18.717], [3.116, 5.923, 18.66], [10.056, 3.38, 23.927], [4.806, 0.61, 22.162], [10.266, 10.092, 20.402], [7.743, 9.557, 15.335], [6.589, 9.502, 20.238], [2.866, 9.947, 20.33], [4.694, 8.796, 19.716], [1.464, 6.265, 16.038], [4.808, 5.863, 22.158], [4.679, 4.511, 18.186], [6.554, 3.38, 23.917], [1.624, 4.385, 15.398], [3.055, 9.997, 22.455], [8.543, 5.163, 15.889], [3.061, 6.186, 23.975], [3.217, 1.93, 19.438], [8.309, 0.607, 22.167], [9.963, 4.708, 20.327], [4.542, 9.806, 17.978], [8.407, 4.646, 17.999], [3.056, 0.94, 23.978], [1.136, 10.078, 18.254], [1.304, 0.608, 22.168], [4.804, 3.337, 21.963], [6.556, 9.998, 22.455], [6.43, 4.515, 20.221], [6.558, 6.187, 23.974], [10.22, 1.193, 16.612], [8.312, 3.331, 21.965], [8.309, 5.86, 22.163], [4.432, 1.268, 17.597], [4.672, 3.357, 19.889], [4.805, 2.086, 23.547], [4.81, 7.333, 23.553], [10.057, 6.185, 23.979], [10.058, 4.746, 22.451], [9.936, 6.339, 16.547], [1.308, 7.332, 23.557], [5.56, 1.762, 16.093], [6.559, 8.629, 23.927], [3.354, 6.322, 16.631], [4.808, 8.585, 21.971], [6.554, 0.94, 23.975], [1.32, 8.493, 19.754], [9.565, 3.502, 15.77], [7.159, 3.776, 11.709], [5.641, 9.571, 12.322], [8.393, 2.479, 19.612], [0.529, 3.829, 13.148], [1.783, 7.024, 14.19], [4.345, 3.994, 15.335], [2.153, 4.208, 9.446], [6.599, 5.624, 16.37], [1.326, 7.157, 18.188], [3.256, 0.824, 12.16], [5.779, 1.984, 18.909], [7.972, 1.508, 15.411], [6.857, 7.654, 13.14], [5.536, 8.116, 15.841], [0.149, 4.828, 10.816]]}, "structure_after_r2SCAN": {"cell_angstrom": [10.5, 10.5, 29.0], "elements": "O O O Si O O Si O O Si Si Si O O Si Si O Si O Si O Si Si Si O O Si O Si O O O Si Si O O Si O O Si O O Si O O O O O O O O O O Si O Si Si O O Si O O O O O O O O Si O O O O O O O Hf Hf Hf Hf Hf Hf O Hf O Hf O O O O Hf O Hf O O O Hf O O Hf O O O O O O Hf Hf O O O O Hf Hf O O O O O O O O O O Hf O O O O O Hf Hf Hf Hf O Hf O Hf O O O O O Hf O Ba Sr Ba Ba O Ba Ba O O O O Sr O Ba O", "tags": "1001000010000011101111011111001000101000010000101111001100011000011101012112222121111112122211222211221111112121212121112122212122112222121212211111111111111111", "positions_angstrom": [[9.353, 9.883, 12.882], [1.394, 6.51, 7.276], [8.62, 4.161, 5.019], [9.582, 5.972, 10.298], [8.257, 10.079, 8.558], [5.277, 7.773, 5.49], [3.845, 8.242, 6.058], [9.301, 0.424, 6.457], [5.123, 7.879, 10.286], [4.896, 7.31, 8.769], [1.675, 0.043, 8.644], [8.517, 4.153, 8.147], [9.757, 8.275, 7.19], [2.667, 0.768, 7.607], [7.38, 0.568, 9.61], [3.916, 2.317, 11.575], [5.312, 2.32, 12.318], [6.628, 7.547, 6.344], [4.218, 5.927, 9.394], [1.875, 0.154, 11.674], [4.125, 2.355, 9.848], [9.129, 9.228, 14.392], [4.367, 3.67, 6.061], [10.587, 10.528, 16.728], [0.517, 1.054, 11.827], [3.042, 6.923, 11.63], [8.065, 6.93, 12.892], [8.772, 6.821, 11.391], [2.022, 5.938, 5.894], [6.277, 7.185, 7.911], [8.526, 0.911, 10.754], [3.202, 4.806, 5.927], [3.911, 0.792, 6.597], [8.727, 9.536, 7.108], [6.7, 2.162, 9.178], [3.847, 7.892, 7.662], [9.397, 0.814, 12.147], [3.892, 2.138, 5.639], [4.679, 3.568, 7.651], [0.535, 7.675, 7.997], [0.061, 2.708, 6.188], [8.143, 5.387, 13.476], [7.195, 4.681, 5.689], [7.486, 8.92, 6.277], [1.434, 8.998, 8.24], [0.747, 5.16, 5.177], [8.883, 2.03, 13.046], [3.81, 9.864, 5.816], [10.44, 6.98, 9.326], [6.12, 10.34, 10.138], [9.215, 10.363, 17.628], [2.819, 3.469, 11.747], [7.202, 4.192, 7.227], [10.064, 4.243, 5.838], [5.323, 5.436, 11.837], [4.498, 6.493, 11.039], [5.148, 2.332, 8.579], [7.341, 6.294, 5.628], [0.371, 0.977, 8.443], [2.652, 7.982, 12.873], [2.209, 10.584, 10.099], [2.702, 7.331, 5.304], [9.688, 4.899, 7.29], [8.979, 2.593, 8.263], [5.714, 4.137, 5.211], [9.07, 7.61, 14.048], [3.978, 8.625, 13.462], [8.396, 5.074, 9.462], [9.943, 1.676, 7.312], [0.658, 2.601, 18.395], [5.21, 1.019, 7.593], [1.709, 9.176, 12.224], [10.36, 1.359, 23.507], [3.373, 7.893, 19.564], [3.003, 2.475, 16.34], [1.611, 3.752, 21.491], [3.363, 5.17, 21.972], [1.611, 2.507, 23.079], [8.617, 7.752, 23.082], [10.273, 6.252, 18.376], [6.863, 5.171, 21.972], [6.836, 6.011, 18.044], [3.467, 5.094, 19.845], [8.758, 9.218, 19.286], [1.507, 5.073, 17.509], [1.194, 3.264, 16.515], [10.384, 9.486, 15.435], [8.622, 9.001, 21.5], [8.194, 7.524, 18.414], [1.612, 6.28, 21.692], [10.364, 10.416, 21.985], [1.614, 9.002, 21.499], [1.774, 1.485, 19.466], [10.365, 7.94, 19.564], [10.367, 9.048, 23.461], [3.362, 9.05, 23.455], [8.612, 2.505, 23.077], [3.36, 3.802, 23.447], [5.419, 7.504, 18.265], [3.456, 6.329, 18.256], [10.361, 3.801, 23.452], [5.112, 1.032, 21.688], [10.578, 10.512, 19.922], [7.759, 9.866, 14.912], [6.88, 9.934, 19.77], [3.159, 10.363, 19.842], [4.983, 9.206, 19.276], [1.685, 6.439, 15.736], [5.114, 6.284, 21.684], [4.986, 4.905, 17.746], [6.86, 3.801, 23.443], [1.886, 4.589, 14.986], [3.36, 10.418, 21.981], [8.759, 5.562, 15.521], [3.367, 6.607, 23.5], [3.498, 2.342, 18.988], [8.614, 1.028, 21.693], [10.258, 5.087, 19.871], [4.824, 10.177, 17.527], [8.639, 5.052, 17.59], [3.362, 1.362, 23.503], [1.4, 10.34, 17.739], [1.61, 1.03, 21.694], [5.11, 3.758, 21.488], [6.862, 10.419, 21.98], [6.724, 4.914, 19.778], [6.864, 6.608, 23.499], [10.663, 1.472, 16.012], [8.618, 3.752, 21.491], [8.615, 6.281, 21.688], [4.692, 1.636, 17.163], [4.975, 3.742, 19.422], [5.111, 2.507, 23.073], [5.115, 7.754, 23.078], [10.363, 6.606, 23.504], [10.364, 5.167, 21.976], [10.203, 6.671, 16.219], [1.614, 7.753, 23.083], [5.776, 2.136, 15.639], [6.865, 9.05, 23.452], [3.605, 6.63, 16.181], [5.113, 9.006, 21.496], [6.86, 1.361, 23.501], [1.617, 8.875, 19.304], [9.754, 3.856, 15.436], [7.227, 3.69, 11.633], [5.706, 9.886, 12.344], [8.674, 2.898, 19.187], [0.521, 3.704, 13.055], [1.712, 7.19, 13.894], [4.582, 4.332, 14.804], [2.167, 4.34, 9.506], [6.838, 6.046, 15.986], [1.637, 7.452, 17.807], [3.211, 0.919, 12.162], [6.08, 2.366, 18.433], [8.146, 1.743, 15.423], [6.746, 7.782, 12.894], [5.574, 8.362, 15.534], [0.06, 4.838, 10.818]]}, "run_times": ["melt and quench of 2 cells with the learned potential PET-MAD, 64 runs (160 atoms): 3,698 to 8,943 s each on 4 vCPUs (AMD EPYC, Intel Xeon).", "r²SCAN relaxation, 128 runs (160 atoms): 133 to 767 s each on 16 vCPUs (AMD EPYC, Intel Xeon).", "HSE06 single point, 4 runs (160 atoms): 456 to 1,087 s each on 16 vCPUs (AMD EPYC, Intel Xeon)."]}